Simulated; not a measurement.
{"formula": "Cu2ZnGeSe4", "space_group": "I-4", "property": "relaxed structure and ground state", "method": {"name": "PBE", "program": "VASP 6.6.1", "in_general": "The crystal is relaxed with density functional theory in VASP, a plane-wave PAW code, using PBE, a GGA functional, with spin. DFT starts from a learned potential's guess (PET-MAD or PET-OMat) where that lies near the starting structure, and from the starting structure too where the guess goes far. A few collinear magnetic orders are tried wherever a moment survives, and the relaxation keeps the starting symmetry unless such an order lowers it. All this is at 0 K, for perfectly ordered crystals, without zero-point energy, spin–orbit coupling, a Hubbard U or long-range dispersion forces. VASP gives the energies, forces and stresses, and our own optimiser moves the atoms and the cell, with the stress corrected for the finite cutoff."}, "structure": {"cell": {"a": 5.669, "c": 11.266}, "sites": [["Cu", "2a", 0, 0, 0], ["Cu", "2c", 0, 0.5, 0.25], ["Zn", "2b", 0, 0, 0.5], ["Ge", "2d", 0, 0.5, 0.75], ["Se", "8g", 0.2439, 0.2461, 0.1252]], "relaxed_in": "PBE", "starting_structure": "a calculated one from the Open Quantum Materials Database", "before_relaxation": {"space_group": "I-4", "cell": {"a": 5.679, "c": 11.235}, "sites": [["Cu", "2a", 0, 0, 0], ["Cu", "2c", 0, 0.5, 0.25], ["Zn", "2b", 0, 0, 0.5], ["Ge", "2d", 0, 0.5, 0.75], ["Se", "8g", 0.2434, 0.2463, 0.1252]]}}, "values": {"volume_Å3_per_atom": 22.63, "density_g_per_cm3": 5.33, "formation_energy_eV_per_atom": -0.364, "band_gap_eV": 0.0, "magnetic_order": "none"}, "notes_on_the_results": {"notes": ["Relaxed Cu₂ZnGeSe₄: space group I-4, 8 atoms in the primitive cell, 22.63 Å³ per atom, 5.33 g/cm³", "Neighbours: Cu1 has 4 Se at 2.42 Å [CuSe₄ tetrahedron]. Cu2 has 4 Se at 2.44 Å [CuSe₄ tetrahedron]. Zn has 4 Se at 2.48 Å [ZnSe₄ tetrahedron]. Ge has 4 Se at 2.46 Å [GeSe₄ tetrahedron]. Se has 2 Cu at 2.42 and 2.44 Å, 1 Ge at 2.46 Å and 1 Zn at 2.48 Å. The shortest Cu–Cu distance is 4.00 Å, Cu–Zn 4.00 Å, Cu–Ge 4.00 Å and Zn–Ge 4.00 Å.", "Formation energy: −0.364 eV per atom, from fcc Cu (space group Fm-3m), hcp Zn (space group P6_3/mmc), Ge (space group Fd-3m) and trigonal Se (space group P3_121).", "Magnetism: no moments. No lower state came from starting with parallel spins.", "Band gap (PBE): none, or under 0.05 eV, as the valence and conduction bands touch or nearly do. They are at most 0.01 eV apart, and the search goes no further. The density of states at the Fermi level, averaged over about 0.1 eV, is under 0.02 per eV per atom."]}, "run_times": {"this_calculation": ["The learned potential PET-MAD, first guess at the structure, which DFT may not use (8 atoms): 13 s on 4 vCPUs (AMD EPYC).", "VASP, PBE single point, 4 runs (8 atoms): from 18 s (128 k-points, light settings) to 45 s (128 k-points, spin-polarised, light settings) on 16 vCPUs, summing to 2.1 min.", "The learned potential PET-OMat, finite-difference Hessian to precondition DFT's relaxation (8 atoms): 11 s on 4 vCPUs (Intel Xeon).", "VASP, PBE relaxation (8 atoms, 128 k-points, 3 steps): 66 s on 16 vCPUs (Intel Xeon).", "VASP, PBE single point with band energies (8 atoms, 245 k-points, bands at 507 k-points): 4.2 min on 16 vCPUs (AMD EPYC).", "Together these used 2.0 vCPU-hours."]}}